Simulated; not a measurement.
{"formula": "YIn5I8", "space_group": "C2", "property": "Bader charges", "method": {"name": "r²SCAN+rVV10, with Bader's analysis of the density", "program": "our DFT code", "known_error": "In our tests on over 100 crystals, our DFT code's and VASP's mean charges of an element differed by 0.01 e in the median, and by about 0.3 e at most, in perchlorates, where our DFT code's match a calculation with all the electrons."}, "notes": ["Sites are numbered by element in the order of the structure's list, and are given only where an element's atoms differ by 0.05 e or more.", "A Bader charge is not an oxidation state: in a salt it's usually smaller, and in an alloy it also counts how the atoms share the space.", "Our own script averages the atoms' charges, and gives any maximum of the density on a bond between two like atoms of a non-metal or metalloid to those atoms.", "The values leave out spin–orbit coupling.", "The remaining notes are on the crystal's structure and ground state.", "The gap of a halide in r²SCAN+rVV10 is typically 25 to 35% too narrow, by our tests."], "caution": "The crystal's structure or ground state is in some doubt; see the notes after the results.", "structure": {"cell": {"a": 14.116, "b": 10.767, "c": 10.205, "beta": 135.11}, "sites": [["Y", "2a", 0, 0, 0], ["In", "2b", 0, 0.6468, 0.5], ["In", "4c", 0.2355, 0.5543, 0.1309], ["In", "4c", 0.1507, 0.2917, 0.4079], ["I", "4c", 0.0597, -0.052, 0.3451], ["I", "4c", 0.0703, 0.5812, 0.2571], ["I", "4c", 0.1775, 0.2235, 0.098], ["I", "4c", 0.2695, 0.8717, 0.2091]], "relaxed_in": "r²SCAN+rVV10", "starting_structure": "a calculated one from the Alexandria database"}, "values": {"mean_charges_e": {"Y": 1.97, "In": 0.64, "I": -0.65}, "charges_of_unlike_sites_e": {"I1": -0.67, "I2": -0.61, "I3": -0.66, "I4": -0.66}, "mean_basin_volumes_Å3": {"Y": 16.9, "In": 31.6, "I": 46.4}}, "ground_state": {"method": "r²SCAN+rVV10", "program": "our DFT code", "energy_above_hull_meV_per_atom": 52, "magnetic_order": "none"}, "notes_on_the_results": {"notes": ["The remaining notes are on the crystal's structure and ground state.", "The crystal's relaxation moved far from the starting structure."]}, "run_times": {"this_property": ["Our DFT code, r²SCAN+rVV10 single point with Bader charges (14 atoms, 72 k-points): 36 s on 16 vCPUs (Intel Xeon)."]}}